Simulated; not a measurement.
{"formula": "Cu2TiSe3", "space_group": "C2/m", "property": "electric field gradients and quadrupole couplings", "method": {"name": "r²SCAN", "program": "dft", "known_error": "In our tests on 74 crystals, 83 quadrupole couplings of various elements lay typically 10% from the measured ones, and within 25% four times in five, though small ones can be far off."}, "notes": ["The gradients are for atoms at rest. Vzz is the tensor's principal value of largest size. A coupling is the size of eQVzz/h, for the isotope's tabulated quadrupole moment Q (Stone, IAEA, INDC(NDS)-0833, 2021). A site's number counts its element's sites in the structure's order.", "The remaining notes are on the crystal's structure and ground state.", "r²SCAN puts Cu's and Ag's filled d levels too high, so such a compound's gap is typically 0.6 to 1.1 eV too narrow, and can close."], "caution": "Some of these results are doubtful; see the notes after them.", "values": {"sites": {"Cu1": {"Vzz_1e21_V_per_m2": 3.28, "asymmetry": 0.1, "Vzz_axis": "at 77° to its shortest bond (to Se)", "isotope": "63Cu", "quadrupole_coupling_size_MHz": 17.4, "highest_NQR_line_MHz": 8.74}, "Cu2": {"Vzz_1e21_V_per_m2": 3.02, "asymmetry": 0.87, "Vzz_axis": "at 83° to its shortest bond (to Se)", "isotope": "63Cu", "quadrupole_coupling_size_MHz": 16.1, "highest_NQR_line_MHz": 9.01}, "Ti": {"Vzz_1e21_V_per_m2": -3.26, "asymmetry": 0.25, "isotope": "49Ti", "quadrupole_coupling_size_MHz": 19.5, "highest_NQR_line_MHz": 4.15}, "Se1": {"Vzz_1e21_V_per_m2": 8.71, "asymmetry": 0.39}, "Se2": {"Vzz_1e21_V_per_m2": -8.97, "asymmetry": 0.42}, "Se3": {"Vzz_1e21_V_per_m2": -11.6, "asymmetry": 0.47}}}, "structure": {"cell": {"a": 18.724, "b": 3.758, "c": 6.691, "beta": 95.09}, "sites": [["Cu", "4i", 0.0418, 0, 0.1635], ["Cu", "4i", 0.2898, 0, 0.5626], ["Ti", "4i", 0.3532, 0, 0.9427], ["Se", "4i", 0.0901, 0, 0.8431], ["Se", "4i", 0.2448, 0, 0.2107], ["Se", "4i", 0.4172, 0, 0.6409]], "relaxed_in": "r²SCAN", "starting_structure": "a calculated one, made by putting other elements into a structure from the Materials Project or the Crystallography Open Database and relaxing it with the learned potential PET-OMat"}, "ground_state": {"method": "r²SCAN", "program": "dft", "energy_above_hull_meV_per_atom": 0, "magnetic_order": "none"}, "notes_on_the_results": {"notes": ["By Löwdin's projections, Cu1's d orbitals hold 9.73 electrons, and dxy + dx²−y² − (dxz + dyz)/2 − dz² is +0.06, with z along the axis of Vzz; Cu2's d orbitals hold 9.78 electrons, and dxy + dx²−y² − (dxz + dyz)/2 − dz² is +0.06, with z along the axis of Vzz. These counts move charge from anions to cations, so they compare only between sites with like neighbours, and to about 0.03 electron. A positive imbalance makes Vzz more positive, but uneven p orbitals, which aren't counted, often outweigh it.", "Where the asymmetry is near 1, Vzz's sign and axis say little."]}, "run_times": {"this_property": ["r²SCAN single point with electric field gradients (12 atoms, 160 k-points): 30 s on 4 vCPUs (AMD EPYC).", "r²SCAN single point (12 atoms, 160 k-points): 43 s on 4 vCPUs (AMD EPYC).", "Together these used 4.9 vCPU-minutes."]}}